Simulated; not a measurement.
{"formula": "Np2AsH2S", "space_group": "P-3m1", "property": "relaxed structure and formation energy", "method": {"name": "r²SCAN", "program": "dft", "known_error": "On compounds of Pa to Cm in our tests, with or without rVV10, it missed over 50 measured formation enthalpies by 0.07 to 0.08 eV per atom and 147 volumes by 2.2% on average."}, "notes": ["A learned potential took the relaxation's first steps, and DFT finished it. No distortion of lower symmetry was looked for, except any that an order of spins or orbitals brings, so the crystal may be unstable against one.", "The values with spin–orbit coupling rest on a further run, with no atom moved and the spins started along c. All the others leave it out. With Pa to Cm we haven't tested the coupling's effect on the formation energy against measurement, and it can differ much between functionals and between programs.", "The hull is built from a list of measured and predicted phases of these elements, in the same method. Most of those were relaxed by a learned potential and then loosely by DFT, which in a few left the potential's cell as it was.", "In our tests the cohesive energies of Th to Cm missed by up to 1 eV per atom.", "The states at the Fermi level are averaged over about 0.1 eV.", "The formation energy leaves out zero-point energy, which matters with so much hydrogen.", "Our list of phases has no other structure of this formula, so none was compared.", "A partly filled 5f shell has several states in r²SCAN, and a calculation can end in one that is up to 0.1 eV per atom above the lowest, with another gap and another ranking of the magnetic orders. In our tests, r²SCAN's volumes for metals with moments on uranium, plutonium or americium ran from 6% too small to 15% too large.", "The moments on neptunium are the spins alone, without the orbital moment, which opposes the spin and is usually as large or larger. The real moments on neptunium, and their order, may be quite different, and in many such metals they vanish.", "Neptunium has no stable isotope, so this crystal is radioactive.", "DFT can miss strong correlation in the 5f bands of neptunium, so the real states at the Fermi level may be quite different.", "r²SCAN can give a metal moments that are too large, or that the real one lacks, and can choose the wrong order."], "caution": "Some of these results are doubtful; see the notes after them.", "values": {"formation_energy_eV_per_atom": -1.251, "energy_above_hull_meV_per_atom": 11, "cohesive_energy_eV_per_atom": 4.45, "band_gap_eV": 0.0, "states_at_fermi_level_per_eV_per_atom": 0.88, "unenhanced_sommerfeld_coefficient_mJ_per_K2_per_mol_of_atoms": 2.07, "density_g_per_cm3": 9.74, "volume_Å3_per_atom": 16.56, "magnetic_order": "antiferromagnetic", "kind_of_order_is_decided_in_this_method": true, "net_moment_μB_per_formula_unit": 0.0, "formation_energy_with_spin_orbit_eV_per_atom": -1.224, "band_gap_with_spin_orbit_eV": 0.0, "states_at_fermi_level_with_spin_orbit_per_eV_per_atom": 0.87, "dimensions_of_bonding": 3, "is_polar": false, "nearest_neighbours_Å": {"Np–H": 2.25, "H–S": 2.88, "Np–As": 2.96}, "neighbours": {"Np": "3 H at 2.25 Å, 3 S at 2.92 Å and 3 As at 2.96 Å", "As": "6 Np at 2.96 Å", "H": "3 Np at 2.25 Å", "S": "6 H at 2.88 Å and 6 Np at 2.92 Å"}, "shortest_distances_of_other_pairs_Å": {"Np–Np": 3.89}, "lowest_mixture_of_other_formulas": [{"formula": "Np6As5S", "space_group": "C2/m", "share_of_atoms": 0.4, "formation_energy_eV_per_atom": -1.579, "structure_is_from": "Alexandria"}, {"formula": "NpHS", "space_group": "P-6m2", "share_of_atoms": 0.4, "formation_energy_eV_per_atom": -1.575, "structure_is_from": "Alexandria"}, {"formula": "H2", "share_of_atoms": 0.2}], "energy_above_that_mixture_meV_per_atom": 11}, "structure": {"cell": {"a": 3.888, "c": 7.592}, "sites": [["Np", "2d", "1/3", "2/3", 0.2549], ["As", "1a", 0, 0, 0], ["H", "2d", "1/3", "2/3", 0.7384], ["S", "1b", 0, 0, 0.5]], "relaxed_in": "r²SCAN", "before_relaxation": {"source": "a calculated one from the Alexandria database", "left_out_as_compressed": true, "compared_with": "the relaxed cell, which is over 3% larger"}}, "notes_on_the_results": {"notes": ["Through its 3 As, 3 H and 3 S, Np shares faces with 6 Np, edges with 6 Np, and corners with 6 Np.", "The formation energy is relative to α-Np, black As (not its usual form), H₂ molecules and orthorhombic S₈.", "The relaxed crystal is itself among the listed phases, one from Alexandria.", "In its magnetic order, a distortion strains the crystal by up to 0.4%, which is averaged out in the structure that is given."]}, "run_times": {"relaxation_and_ground_state": ["The learned potential PET-OMat, first guess at the structure, which DFT may not use (6 atoms): 11 s on 4 vCPUs (Intel Xeon).", "r²SCAN single point, 10 runs: from 5 s (6 atoms, 405 k-points, light settings) to 63 s (6 atoms, 1,125 k-points, spin-polarised) on 4 vCPUs (AMD EPYC), summing to 4.3 min.", "r²SCAN single point, 9 runs (12 atoms, spin-polarised): from 59 s to 8.7 min (both of those: 288 k-points, light settings) on 16 vCPUs (Intel Xeon), summing to 32 min.", "r²SCAN relaxation, 3 runs (spin-polarised): from 1.9 min (6 atoms, 450 k-points, 9 steps) to 14 min (12 atoms, 200 k-points, 7 steps) on 16 vCPUs (Intel Xeon), summing to 18 min.", "r²SCAN relaxation, with its SCF unconverged (12 atoms, 200 k-points, spin-polarised): 51 s on 16 vCPUs (AMD EPYC).", "r²SCAN single point with band energies (12 atoms, 480 k-points, bands at 296 k-points, spin-polarised): 72 s on 16 vCPUs (Intel Xeon).", "r²SCAN single point with density of states (12 atoms, 135 k-points, 1,080-point k-mesh for the density of states, spin-polarised): 32 s on 16 vCPUs (Intel Xeon).", "r²SCAN+SOC single point with density of states (12 atoms, 135 k-points, 1,080-point k-mesh for the density of states): 6.9 min on 16 vCPUs (Intel Xeon).", "Together these used 16 vCPU-hours."]}}